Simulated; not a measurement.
{"formula": "MnIn2Se2S2", "space_group": "R3m", "property": "magnetic ground state among collinear orders", "method": {"name": "r²SCAN+rVV10", "program": "dft", "known_error": "On metals of V to Ni other than oxides and halides in our tests, it told rightly whether a magnet has a net moment or is an antiferromagnet in 82 of 96, made strong magnets' net moments 14% too large on average, and gave moments to 13 of 22 that have no magnetic order. Its competing phases and elements may have used any of our builds. Put on one zero, their energies agreed within 0.13 meV per atom in nine of ten, but about one magnetic run in fifty ended in another state."}, "notes": ["The moments are spins alone, and a site's is that within a sphere whose radius is about 0.4 of its atom's shortest bond.", "Plain r²SCAN's moments in the antiferromagnetic metals that we tested were about right where the measured ones are large, but 1 to 2 μB too high where those are about 2 μB or less. Plain r²SCAN also gives moments, small or large, to many metals that have no magnetic order."], "caution": "Some of these results are doubtful; see the notes after them.", "structure": {"cell": {"a": 3.981, "c": 37.87}, "sites": [["Mn", "3a", 0, 0, 0], ["In", "3a", 0, 0, 0.2354], ["In", "3a", 0, 0, 0.4651], ["Se", "3a", 0, 0, 0.1], ["Se", "3a", 0, 0, 0.3566], ["S", "3a", 0, 0, 0.5301], ["S", "3a", 0, 0, 0.9349]], "relaxed_in": "r²SCAN+rVV10", "starting_structure": "a calculated one from the Alexandria database"}, "values": {"magnetic_order": "antiferromagnetic", "kind_of_order_is_decided_in_this_method": true, "net_moment_μB_per_formula_unit": 0.0, "site_moments_μB": {"Mn": [4.09, -4.09]}, "list_of_orders": [{"order": "the ground state's order (spins opposed in 2/3 of the Mn–Mn pairs at 4.00 Å, 2/3 at 6.92 Å and 1/3 at 12.89 Å)", "energy_meV_per_magnetic_atom": -92}, {"order": "spins opposed in 2/3 of the Mn–Mn pairs at 4.00 Å, 1/3 at 6.92 Å and 2/3 at 12.89 Å", "energy_meV_per_magnetic_atom": -90}, {"order": "spins opposed in 2/3 of the Mn–Mn pairs at 4.00 Å, 2/3 at 6.92 Å and 2/3 at 12.89 Å", "energy_meV_per_magnetic_atom": -89}, {"order": "spins opposed in none of the Mn–Mn pairs at 4.00 Å, none at 6.92 Å and all at 12.89 Å", "energy_meV_per_magnetic_atom": -5.4}, {"order": "parallel spins", "energy_meV_per_magnetic_atom": 0}]}, "ground_state": {"method": "r²SCAN+rVV10", "program": "dft", "energy_above_hull_meV_per_atom": 91}, "notes_on_the_results": {"notes": ["By their coarse meshes of k-points, the list's energies can be several meV off.", "Another structure of this formula, one from the Materials Project in space group R3m too but with its atoms arranged differently, lies 11 meV per atom below the crystal.", "Spins are opposed in 2/3 of the Mn–Mn pairs at 3.98 Å. The spins form alternating (101) layers, 3.4 Å apart.", "This is the lowest state found from five collinear starts. The list's distances and energies, per Mn, are from rougher runs with fewer k-points, on the structure relaxed from parallel spins. With the two compared states relaxed and with the full k-points, this state lies 94 meV per Mn below parallel spins.", "By our own fit to the orders' energies, the Mn–Mn pairs at 4.00 Å favour opposed spins, yet this order has 1/3 of them parallel. So a non-collinear order, which this search leaves out, is likely to be lower.", "In its magnetic order, a distortion strains the crystal by up to 0.6% and shifts atoms by up to 0.04 Å, which is averaged out in the structure that is given. Before that averaging, Mn has 3 Se (1 at 2.44 and 2 at 2.47 Å).", "The ground state's bands, in r²SCAN+rVV10, touch or overlap only slightly, and that functional can close a real gap."]}}